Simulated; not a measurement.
{"formula": "CuAgZn4", "space_group": "P4/mmm", "property": "electric field gradients and quadrupole couplings", "method": {"name": "r²SCAN", "program": "dft", "known_error": "In our tests on 74 crystals, 83 quadrupole couplings of various elements lay typically 10% from the measured ones, and within 25% four times in five, though small ones can be far off."}, "notes": ["The gradients are for atoms at rest. Vzz is the tensor's principal value of largest size. A coupling is the size of eQVzz/h, for the isotope's tabulated quadrupole moment Q (Stone, IAEA, INDC(NDS)-0833, 2021). A site's number counts its element's sites in the structure's order."], "caution": "Some of these results are doubtful; see the notes after them.", "structure": {"cell": {"a": 2.976, "c": 9.463}, "sites": [["Cu", "1a", 0, 0, 0], ["Ag", "1d", 0.5, 0.5, 0.5], ["Zn", "2g", 0, 0, 0.3142], ["Zn", "2h", 0.5, 0.5, 0.1486]], "relaxed_in": "r²SCAN", "starting_structure": "a calculated one from the Alexandria database"}, "values": {"sites": {"Cu": {"Vzz_1e21_V_per_m2": 0.73, "asymmetry": 0.0, "Vzz_axis": "along c", "isotope": "63Cu", "quadrupole_coupling_size_MHz": 3.89, "highest_NQR_line_MHz": 1.94}, "Ag": {"Vzz_1e21_V_per_m2": 1.92, "asymmetry": 0.0}, "Zn1": {"Vzz_1e21_V_per_m2": -0.32, "asymmetry": 0.0, "isotope": "67Zn", "quadrupole_coupling_size_MHz": 0.951, "highest_NQR_line_MHz": 0.285}, "Zn2": {"Vzz_1e21_V_per_m2": null}}}, "ground_state": {"method": "r²SCAN", "program": "dft", "energy_above_hull_meV_per_atom": 37, "magnetic_order": "none"}, "notes_on_the_results": {"notes": ["In 10²¹ V/m², Vzz comes out as +0.16 (asymmetry 0.00) at Zn2. That isn't given as a value, since it changes much with the k-points.", "By Löwdin's projections, Cu's d orbitals hold 9.83 electrons, and dxy + dx²−y² − (dxz + dyz)/2 − dz² is 0.00, with z along the axis of Vzz. These counts move charge from anions to cations, so they compare only between sites with like neighbours, and to about 0.03 electron. A positive imbalance makes Vzz more positive, but uneven p orbitals, which aren't counted, often outweigh it.", "At Ag and Zn1, a coarser mesh of k-points may change the gradient by up to a quarter, or by 0.04 × 10²¹ V/m² where it is small.", "The remaining notes are on the crystal's structure and ground state.", "The crystal's relaxation moved far from the starting structure."]}, "run_times": {"this_property": ["r²SCAN single point with electric field gradients (6 atoms, 4,704 k-points): 12 s on 16 vCPUs (AMD EPYC).", "r²SCAN single point with electric field gradients (6 atoms, 2,250 k-points): 25 s on 4 vCPUs (AMD EPYC).", "r²SCAN single point (6 atoms, 1,152 k-points): 14 s on 4 vCPUs (AMD EPYC).", "Together these used 5.8 vCPU-minutes."]}}